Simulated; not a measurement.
{"formula": "CuTiSn2S5", "space_group": "Cmc2_1", "property": "plasma frequency and Fermi velocity", "method": {"name": "r²SCAN+rVV10", "program": "The DFT code and BoltzTraP2 26.3.1", "known_error": "In our tests on 28 metals, its plasma frequencies missed the measured ones by 13% in the median and were mostly too high, most of all in the magnets Fe and FeSn, at 1.7 and 2.6 times the measured."}, "notes": ["BoltzTraP2 interpolated the bands from 306 irreducible k-points. The sums over the Fermi surface are at 300 K, without spin–orbit coupling. The plasma frequency is Drude's, unscreened. All electrons are taken to have one mean free path λ, which isn't calculated. Correlations that make electrons heavier are left out."], "caution": "The crystal's structure or ground state is in some doubt; see the notes after the results.", "values": {"plasma_frequency_eV": 1.49, "rms_fermi_velocity_1e5_m_per_s": 3.51, "resistivity_times_mean_free_path_1e-16_ohm_m2": 79.4, "lowest_plasma_frequency_eV": 0.72, "highest_plasma_frequency_eV": 2.18, "resistivity_times_mean_free_path_along_best_axis_1e-16_ohm_m2": 38.1, "resistivity_times_mean_free_path_along_worst_axis_1e-16_ohm_m2": 285}, "structure": {"cell": {"a": 3.623, "b": 16.453, "c": 12.204}, "sites": [["Cu", "4a", 0, 0.0812, 0], ["Ti", "4a", 0, 0.2918, 0.4323], ["Sn", "4a", 0, 0.3841, 0.795], ["Sn", "4a", 0, 0.3983, 0.17], ["S", "4a", 0, 0.0181, 0.1652], ["S", "4a", 0, 0.1372, 0.4399], ["S", "4a", 0, 0.2116, 0.06], ["S", "4a", 0, 0.225, 0.7873], ["S", "4a", 0, 0.4345, 0.3901]], "relaxed_in": "r²SCAN+rVV10", "starting_structure": "a calculated one from the Alexandria database"}, "ground_state": {"method": "r²SCAN+rVV10", "program": "dft", "energy_above_hull_meV_per_atom": 79, "magnetic_order": "none"}, "notes_on_the_results": {"notes": ["The plasma frequency is 2.18 eV along a, 1.18 along b and 0.72 along c, with a root mean square of 1.49. On their own k-mesh, these sums have 0.14 states per eV and atom at the Fermi level.", "The resistivity times λ is 38.1 × 10⁻¹⁶ Ω m² along a, 125 along b and 285 along c, with a harmonic mean of 79.4.", "The remaining notes are on the crystal's structure and ground state.", "The crystal's relaxation moved far from the starting structure.", "The crystal's strongest bonds, judged by their lengths, formed layers before its relaxation, and now form a three-dimensional network."]}, "run_times": {"this_property": ["r²SCAN+rVV10 single point with band energies, 5 runs (18 atoms, 144 k-points): from 19 s (bands at 54 k-points) to 54 s (bands at 320 k-points) on 16 vCPUs (AMD EPYC), summing to 3.2 min.", "BoltzTraP2, band interpolation and Boltzmann transport, 3 runs (18 atoms, 6 bands): from 3 s (54 irreducible k-points) to 4 s (306 irreducible k-points) on 4 vCPUs (AMD EPYC), summing to 10 s.", "Together these used 51 vCPU-minutes."]}}